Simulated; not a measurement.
{"material": "amorphous SiO₂/largely crystalline HfO₂ with an oxide layer of 75% Mg and 25% B", "family": "dipole layers between amorphous silica and largely crystalline hafnia", "design": {"dopant": "Mg", "codopant": "B", "share": 25}, "added_cations_1e14_per_cm2": {"B": 1.81, "Mg": 5.44}, "method": "Learned potentials made this structure. NEP89 quenched the two films, and PET-MAD relaxed them, and then, with every mass set to 25 u, melted the middle of the stack at 5000 K, held it at 3200 K for 4.5 ps, cooled it to 1400 K in 9 ps and then to 100 K, and relaxed it. r²SCAN at 500 eV (PAW, Γ point, dipole correction) then relaxed it for up to 12 steps, towards 0.12 eV/Å. Atoms tagged 0 stayed where the potentials put them, and those tagged 2 moved as one body. The undoped stacks' and crystalline oxides' values were calculated beforehand in the DFT code, with the same PAW files. A threshold shift is the vacuum step of a blank, which is the same stack with a layer of HfO₂, less this stack's.", "check_against_measurements": "This method missed its check: for six elements, differences between mean shifts were 0.32 V off, where 0.25 was allowed and predicting no change gives 0.44. That supports a large change's direction, and not its size. The other quantities are unchecked.", "limits": "There is no silicon channel, gate metal or fixed charge, and the layer was put at the interface by hand. The potentials have no explicit long-range electrostatics. PET-MAD's energies favour large dipoles more than r²SCAN's do, so it probably exaggerates differences between layers. The slab's free faces can set its gap. The melt's height is fixed by an assumed volume for each oxide, which the added thickness mostly repeats.", "note": "This is one small glass. Its step scatters from glass to glass by 0.6 to 1.2 V, depending on the layer, so only the mean of many is a prediction. A state's shares are as the DFT code divides it among the atoms, and another division would give other shares.", "zero_of_the_shifts": "The blank only adds HfO₂ to HfO₂, which should shift nothing, yet its vacuum step lies 0.26 ± 0.05 V from that of the stack with no layer, for an unknown cause. So the zero of these shifts is unsure by about that much, and those from the blank were mostly more negative than the measured ones. This layer's mean shift is negative from the blank and positive from the stack with no layer, so the calculation doesn't show which way it moves a threshold.", "threshold_shift_of_all_cells_V": {"mean": -0.248, "standard_error": 0.075, "cells": 127, "mean_from_the_stack_with_no_layer": 0.017}, "r2SCAN": {"vacuum_step_hafnia_less_silica_eV": -1.656, "slab_gap_eV": 4.036, "highest_filled_state_shares": {"Si": 0.05, "O": 0.94, "Hf": 0.0, "Mg": 0.01, "B": 0.0}, "lowest_empty_state_shares": {"Si": 0.0, "O": 0.39, "Hf": 0.6, "Mg": 0.0, "B": 0.0}, "threshold_shift_V": 0.283, "largest_force_left_eV_per_angstrom": 0.038, "dopants": {"B": {"effective_coordination_number": 2.99, "oxygen_bond_angstrom": 1.374, "share_of_its_oxygens_on_Si": 0.0, "share_of_its_oxygens_on_Hf": 1.0}, "Mg": {"effective_coordination_number": 4.25, "oxygen_bond_angstrom": 2.001, "share_of_its_oxygens_on_Si": 0.5, "share_of_its_oxygens_on_Hf": 0.75}}, "Si_O_Si_bridges": 43, "oxygens_on_one_Si": 11, "O_O_bonds": 0}, "structure_from_the_learned_potentials": {"cell_angstrom": [10.5, 10.5, 28.0], "elements": "Si Si Si O Si O Si O O O O Si Si Si Si O O Si O Si Si O O Si O Si O O Si O O Si O Si O Si Si O Si Si Si O O O O O O O O Si O O O O Si O O O O O O O O O O O O O O O O O O Hf Hf O O O O O O O O O Hf O O O O O O O O Hf O O O Hf O Hf O O Hf O Hf Hf Hf O O O Hf O O Hf Hf O O Hf O O Hf Hf O O O Hf Hf O O Hf Hf O Hf O O O O Hf Hf O O Hf O O O Mg B B O Mg O O Mg Mg Mg Mg O O O O O", "tags": "10111100011101110101110110100110100001000111000001010100100100000101011121111211211122212221211122121122112222222211222211212111121121211212122111111111111111111", "positions_angstrom": [[2.697, 6.584, 11.487], [4.583, 10.281, 6.222], [5.539, 5.996, 11.186], [8.951, 1.086, 9.913], [9.202, 8.176, 14.359], [8.438, 3.76, 10.172], [7.96, 3.932, 8.608], [3.571, 0.845, 5.464], [2.392, 4.998, 7.726], [3.07, 3.715, 13.805], [5.748, 6.777, 9.784], [9.497, 3.357, 13.906], [2.43, 1.911, 5.981], [2.847, 1.825, 11.344], [5.379, 2.801, 10.55], [2.835, 0.936, 9.984], [4.439, 0.126, 7.825], [1.906, 4.002, 12.688], [9.932, 1.533, 7.481], [8.368, 2.284, 10.887], [8.492, 0.524, 15.305], [4.214, 6.491, 12.072], [4.771, 2.489, 9.003], [0.406, 8.482, 11.997], [5.441, 4.394, 10.845], [3.667, 1.329, 8.627], [3.019, 6.342, 9.916], [2.744, 3.464, 5.553], [8.448, 7.494, 6.779], [9.126, 1.867, 14.604], [0.589, 9.684, 13.053], [3.612, 7.319, 6.51], [0.568, 3.34, 13.371], [7.721, 10.218, 6.041], [0.664, 5.128, 5.861], [2.115, 6.365, 8.558], [6.062, 6.389, 8.248], [9.227, 2.219, 12.237], [2.249, 4.91, 6.102], [8.604, 1.15, 8.334], [9.87, 1.815, 5.877], [2.158, 3.304, 11.223], [10.307, 8.6, 10.498], [8.778, 6.459, 10.322], [9.361, 3.34, 5.54], [0.924, 1.578, 5.412], [7.606, 2.42, 8.15], [9.434, 7.773, 8.057], [8.337, 8.736, 5.739], [9.843, 7.297, 9.542], [4.711, 6.505, 7.388], [2.14, 1.266, 12.663], [7.852, 10.403, 7.654], [8.576, 9.723, 14.3], [9.651, 4.77, 6.283], [9.295, 4.494, 7.856], [0.665, 6.408, 9.228], [6.132, 10.405, 5.696], [3.072, 6.178, 5.453], [6.76, 2.05, 10.938], [4.128, 8.732, 5.923], [7.008, 7.414, 7.473], [8.808, 6.131, 5.949], [6.715, 4.896, 8.238], [2.352, 7.602, 7.519], [9.759, 7.588, 12.862], [8.712, 0.802, 5.298], [1.933, 7.957, 11.803], [2.51, 1.845, 7.608], [5.626, 8.495, 15.219], [5.956, 5.314, 14.926], [9.037, 6.14, 16.884], [8.617, 1.522, 22.629], [0.309, 4.996, 17.092], [8.499, 10.22, 18.584], [1.721, 5.893, 16.018], [3.328, 10.353, 14.568], [8.586, 3.273, 20.675], [2.243, 2.586, 16.539], [8.336, 4.413, 13.44], [0.932, 8.508, 22.702], [4.248, 8.545, 18.962], [9.807, 1.326, 19.039], [8.023, 7.08, 14.596], [4.741, 5.01, 21.159], [8.62, 8.514, 22.638], [8.584, 10.261, 20.683], [10.208, 3.098, 17.424], [5.861, 3.264, 20.862], [3.371, 1.515, 22.641], [8.589, 6.772, 20.673], [4.65, 3.545, 17.125], [0.616, 6.767, 20.873], [3.138, 3.243, 18.424], [4.753, 1.971, 15.173], [9.726, 5.108, 19.001], [3.372, 8.505, 22.629], [7.33, 6.763, 22.255], [4.576, 1.605, 18.913], [9.996, 5.018, 21.16], [6.952, 0.734, 15.683], [6.289, 6.43, 17.692], [7.325, 3.268, 22.255], [3.337, 6.744, 20.681], [8.296, 6.835, 18.599], [3.378, 10.402, 18.527], [9.997, 8.513, 21.172], [3.331, 10.267, 20.684], [3.332, 3.255, 20.675], [3.37, 5.001, 22.635], [9.997, 1.516, 21.167], [0.93, 1.516, 22.697], [0.927, 5.016, 22.693], [7.328, 10.265, 22.263], [5.377, 8.265, 17.139], [6.645, 6.427, 12.249], [0.609, 3.266, 20.876], [2.081, 10.262, 22.272], [6.181, 8.511, 22.687], [0.61, 10.263, 20.889], [8.503, 3.192, 18.545], [7.865, 5.134, 15.444], [6.176, 5.014, 22.684], [4.864, 10.354, 17.091], [8.617, 5.022, 22.626], [2.787, 1.768, 14.657], [5.837, 1.916, 17.086], [0.953, 0.89, 15.125], [7.296, 1.464, 18.486], [2.08, 6.758, 22.266], [1.613, 9.359, 15.069], [2.704, 7.719, 14.892], [4.74, 1.515, 21.165], [7.202, 8.715, 18.06], [6.178, 1.521, 22.688], [2.025, 1.498, 18.792], [7.156, 4.864, 19.053], [4.748, 8.509, 21.162], [0.714, 1.318, 17.239], [5.856, 10.265, 20.878], [9.328, 0.24, 16.712], [2.081, 3.262, 22.264], [5.862, 6.76, 20.864], [1.971, 4.868, 18.426], [1.898, 9.958, 17.14], [5.21, 10.408, 15.023], [2.692, 6.837, 15.916], [5.994, 5.38, 18.553], [7.408, 3.475, 16.765], [5.996, 7.036, 13.988], [9.57, 8.477, 19.016], [4.412, 2.089, 11.648], [3.194, 6.458, 18.738], [0.177, 1.076, 13.081], [8.509, 6.011, 12.131], [4.584, 4.026, 15.16], [10.416, 8.266, 15.386], [3.659, 6.99, 16.91], [4.728, 5.14, 19.042], [9.805, 4.303, 15.29], [1.737, 5.546, 12.304]]}, "structure_after_r2SCAN": {"cell_angstrom": [10.5, 10.5, 28.0], "elements": "Si Si Si O Si O Si O O O O Si Si Si Si O O Si O Si Si O O Si O Si O O Si O O Si O Si O Si Si O Si Si Si O O O O O O O O Si O O O O Si O O O O O O O O O O O O O O O O O O Hf Hf O O O O O O O O O Hf O O O O O O O O Hf O O O Hf O Hf O O Hf O Hf Hf Hf O O O Hf O O Hf Hf O O Hf O O Hf Hf O O O Hf Hf O O Hf Hf O Hf O O O O Hf Hf O O Hf O O O Mg B B O Mg O O Mg Mg Mg Mg O O O O O", "tags": "10111100011101110101110110100110100001000111000001010100100100000101011121111211211122212221211122121122112222222211222211212111121121211212122111111111111111111", "positions_angstrom": [[2.665, 6.464, 11.493], [4.583, 10.281, 6.222], [5.494, 5.942, 11.143], [8.915, 1.045, 9.91], [9.076, 7.906, 14.288], [8.402, 3.718, 10.189], [7.96, 3.932, 8.608], [3.571, 0.845, 5.464], [2.392, 4.998, 7.726], [2.98, 3.479, 13.751], [5.699, 6.766, 9.772], [9.373, 3.098, 13.763], [2.43, 1.911, 5.981], [2.784, 1.702, 11.301], [5.321, 2.757, 10.562], [2.836, 0.837, 9.937], [4.439, 0.126, 7.825], [1.824, 3.837, 12.658], [9.932, 1.533, 7.481], [8.301, 2.227, 10.865], [8.353, 0.244, 15.166], [4.193, 6.43, 12.076], [4.771, 2.489, 9.003], [0.304, 8.278, 11.976], [5.374, 4.346, 10.827], [3.667, 1.329, 8.627], [3.011, 6.273, 9.92], [2.744, 3.464, 5.553], [8.448, 7.494, 6.779], [8.994, 1.59, 14.479], [0.466, 9.473, 13.032], [3.612, 7.319, 6.51], [0.488, 3.171, 13.323], [7.721, 10.218, 6.041], [0.664, 5.128, 5.861], [2.115, 6.365, 8.558], [6.062, 6.389, 8.248], [9.179, 2.106, 12.198], [2.249, 4.91, 6.102], [8.604, 1.15, 8.334], [9.87, 1.815, 5.877], [2.058, 3.156, 11.181], [10.2, 8.5, 10.502], [8.722, 6.328, 10.201], [9.361, 3.34, 5.54], [0.924, 1.578, 5.412], [7.606, 2.42, 8.15], [9.434, 7.773, 8.057], [8.337, 8.736, 5.739], [9.804, 7.22, 9.511], [4.711, 6.505, 7.388], [2.051, 1.062, 12.568], [7.852, 10.403, 7.654], [8.441, 9.443, 14.167], [9.651, 4.77, 6.283], [9.295, 4.494, 7.856], [0.662, 6.386, 9.22], [6.132, 10.405, 5.696], [3.072, 6.178, 5.453], [6.703, 2.006, 10.959], [4.128, 8.732, 5.923], [7.008, 7.414, 7.473], [8.808, 6.131, 5.949], [6.715, 4.896, 8.238], [2.352, 7.602, 7.519], [9.687, 7.327, 12.806], [8.712, 0.802, 5.298], [1.842, 7.804, 11.773], [2.51, 1.845, 7.608], [5.471, 8.215, 15.094], [5.831, 5.04, 14.768], [8.902, 5.84, 16.764], [8.435, 1.188, 22.477], [0.161, 4.684, 16.951], [8.34, 9.89, 18.425], [1.56, 5.565, 15.845], [3.179, 10.087, 14.462], [8.405, 2.939, 20.522], [2.104, 2.308, 16.443], [8.222, 4.191, 13.314], [0.751, 8.174, 22.55], [4.068, 8.211, 18.808], [9.658, 0.984, 18.894], [7.899, 6.821, 14.54], [4.56, 4.676, 21.007], [8.439, 8.18, 22.486], [8.402, 9.927, 20.53], [10.065, 2.789, 17.305], [5.68, 2.929, 20.71], [3.19, 1.18, 22.489], [8.408, 6.438, 20.521], [4.53, 3.244, 17.006], [0.435, 6.432, 20.721], [2.993, 2.942, 18.285], [4.633, 1.687, 15.054], [9.553, 4.78, 18.862], [3.191, 8.171, 22.477], [7.149, 6.429, 22.103], [4.421, 1.285, 18.776], [9.815, 4.684, 21.008], [6.81, 0.437, 15.545], [6.13, 6.099, 17.528], [7.144, 2.934, 22.103], [3.156, 6.41, 20.529], [8.124, 6.511, 18.454], [3.22, 10.089, 18.388], [9.815, 8.179, 21.02], [3.15, 9.933, 20.532], [3.151, 2.92, 20.523], [3.189, 4.667, 22.483], [9.816, 1.182, 21.015], [0.749, 1.182, 22.545], [0.746, 4.682, 22.541], [7.147, 9.931, 22.111], [5.211, 7.948, 16.994], [6.643, 6.313, 12.168], [0.428, 2.932, 20.724], [1.9, 9.927, 22.12], [6.0, 8.177, 22.534], [0.429, 9.929, 20.737], [8.343, 2.876, 18.391], [7.725, 4.867, 15.31], [5.994, 4.68, 22.532], [4.699, 10.034, 16.954], [8.436, 4.688, 22.474], [2.667, 1.512, 14.57], [5.698, 1.606, 16.955], [0.828, 0.634, 15.025], [7.147, 1.134, 18.351], [1.899, 6.424, 22.114], [1.482, 9.083, 14.982], [2.522, 7.42, 14.736], [4.559, 1.181, 21.013], [7.038, 8.391, 17.915], [5.997, 1.187, 22.536], [1.879, 1.188, 18.67], [6.976, 4.527, 18.904], [4.567, 8.175, 21.01], [0.56, 1.021, 17.13], [5.675, 9.93, 20.726], [9.178, -0.05, 16.574], [1.899, 2.928, 22.112], [5.681, 6.426, 20.712], [1.819, 4.563, 18.288], [1.737, 9.642, 17.028], [5.069, 10.118, 14.875], [2.522, 6.519, 15.748], [5.824, 5.051, 18.39], [7.265, 3.161, 16.63], [5.861, 6.78, 13.874], [9.408, 8.145, 18.872], [4.338, 2.024, 11.627], [3.032, 6.162, 18.578], [0.098, 0.854, 13.023], [8.456, 5.757, 11.98], [4.49, 3.75, 15.057], [10.273, 8.014, 15.332], [3.502, 6.664, 16.736], [4.555, 4.835, 18.891], [9.64, 4.0, 15.187], [1.735, 5.391, 12.29]]}, "run_times": ["melt and quench of 2 cells with the learned potential PET-MAD, 64 runs (161 atoms): 2,740 to 5,607 s each on 4 vCPUs (AMD EPYC, Intel Xeon).", "r²SCAN relaxation, 128 runs (161 atoms): 110 to 922 s each on 16 vCPUs (AMD EPYC, Intel Xeon).", "HSE06 single point, 4 runs (161 atoms): 529 to 701 s each on 16 vCPUs (AMD EPYC, Intel Xeon)."]}